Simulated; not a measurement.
{"formula": "Mn4Co4GeSi3", "space_group": "Pm", "property": "electric field gradients and quadrupole couplings", "method": {"name": "r²SCAN", "program": "dft", "known_error": "In our tests on 74 crystals, none a known magnet or with a U, 83 quadrupole couplings lay typically 10% from the measured ones, but small ones can be far off, and in four salts with nearly degenerate d orbitals Fe's Mössbauer splittings were mostly 1.6 to 3 times too large."}, "notes": ["The gradients are for atoms at rest. Vzz is the tensor's principal value of largest size. A coupling is the size of eQVzz/h, for the isotope's tabulated quadrupole moment Q (Stone, IAEA, INDC(NDS)-0833, 2021). A site's number counts its element's sites in the structure's order.", "The gradients are those of the magnetic state, whose order, uneven filling of the orbitals or slight distortion can give a site a gradient or an asymmetry that the structure's symmetry forbids. Where it makes a site's atoms differ, the largest is given. An NQR line leaves out the hyperfine field of that order, which would split it.", "The remaining notes are on the crystal's structure and ground state.", "r²SCAN puts the magnetic metals Cr, Fe and Co too low in energy beside many of their compounds, so one that has been made can seem unstable, most of all where that element is among its competing phases.", "r²SCAN can give a metal moments that are too large, or that the real one lacks, and can choose the wrong order.", "r²SCAN's large moments on Mn made several metals' volumes over 5% too large in our tests."], "caution": "Some of these results are doubtful; see the notes after them.", "structure": {"cell": {"a": 5.806, "b": 3.731, "c": 6.787, "beta": 90.29}, "sites": [["Mn", "1a", 0, 0, 0], ["Mn", "1a", 0.4964, 0, 0.1201], ["Mn", "1b", 0.0368, 0.5, 0.6183], ["Mn", "1b", 0.525, 0.5, 0.4907], ["Co", "1a", 0.3425, 0, 0.75], ["Co", "1a", 0.8521, 0, 0.359], ["Co", "1b", 0.1729, 0.5, 0.2491], ["Co", "1b", 0.6667, 0.5, 0.8723], ["Ge", "1a", 0.7401, 0, 0.6865], ["Si", "1a", 0.2355, 0, 0.4264], ["Si", "1b", 0.2869, 0.5, 0.9307], ["Si", "1b", 0.7882, 0.5, 0.1854]], "relaxed_in": "r²SCAN", "starting_structure": "a calculated one from the Materials Project"}, "values": {"sites": {"Mn1": {"Vzz_1e21_V_per_m2": -2.46, "asymmetry": 0.23, "isotope": "55Mn", "quadrupole_coupling_size_MHz": 19.6, "highest_NQR_line_MHz": 5.82}, "Mn2": {"Vzz_1e21_V_per_m2": -1.83, "asymmetry": 0.41, "isotope": "55Mn", "quadrupole_coupling_size_MHz": 14.6, "highest_NQR_line_MHz": 4.25}, "Mn3": {"Vzz_1e21_V_per_m2": -1.41, "asymmetry": 0.43, "isotope": "55Mn", "quadrupole_coupling_size_MHz": 11.3, "highest_NQR_line_MHz": 3.27}, "Mn4": {"Vzz_1e21_V_per_m2": -1.51, "asymmetry": 0.99, "isotope": "55Mn", "quadrupole_coupling_size_MHz": 12.1, "highest_NQR_line_MHz": 3.2}, "Co1": {"Vzz_1e21_V_per_m2": -2.34, "asymmetry": 0.43, "Vzz_axis": "towards a neighbouring Si", "isotope": "59Co", "quadrupole_coupling_size_MHz": 23.8, "highest_NQR_line_MHz": 4.99}, "Co2": {"Vzz_1e21_V_per_m2": -2.6, "asymmetry": 0.22, "Vzz_axis": "along c", "isotope": "59Co", "quadrupole_coupling_size_MHz": 26.4, "highest_NQR_line_MHz": 5.62}, "Co3": {"Vzz_1e21_V_per_m2": -2.49, "asymmetry": 0.18, "Vzz_axis": "along c", "isotope": "59Co", "quadrupole_coupling_size_MHz": 25.2, "highest_NQR_line_MHz": 5.39}, "Co4": {"Vzz_1e21_V_per_m2": -2.56, "asymmetry": 0.2, "Vzz_axis": "along c", "isotope": "59Co", "quadrupole_coupling_size_MHz": 26.0, "highest_NQR_line_MHz": 5.54}, "Ge": {"Vzz_1e21_V_per_m2": 6.71, "asymmetry": 0.26, "isotope": "73Ge", "quadrupole_coupling_size_MHz": 31.8, "highest_NQR_line_MHz": 5.28}, "Si1": {"Vzz_1e21_V_per_m2": 2.33, "asymmetry": 0.31}, "Si2": {"Vzz_1e21_V_per_m2": 2.25, "asymmetry": 0.08}, "Si3": {"Vzz_1e21_V_per_m2": 2.67, "asymmetry": 0.09}}}, "ground_state": {"method": "r²SCAN", "program": "dft", "energy_above_hull_meV_per_atom": 19, "magnetic_order": "ferromagnetic"}, "notes_on_the_results": {"notes": ["By Löwdin's projections, Co2's d orbitals hold 8.03 electrons, and dxy + dx²−y² − (dxz + dyz)/2 − dz² is −0.05, with z along the axis of Vzz; Co3's d orbitals hold 8.03 electrons, and dxy + dx²−y² − (dxz + dyz)/2 − dz² is −0.04, with z along the axis of Vzz; Co4's d orbitals hold 8.04 electrons, and dxy + dx²−y² − (dxz + dyz)/2 − dz² is −0.05, with z along the axis of Vzz. These counts move charge from anions to cations, so they compare only between sites with like neighbours, and to about 0.03 electron. A positive imbalance makes Vzz more positive, but uneven p orbitals, which aren't counted, often outweigh it.", "At Mn1, Mn2, Mn3, Mn4, Ge, Si1, Si2 and Si3, a coarser mesh of k-points may change the gradient by up to a quarter, or by 0.04 × 10²¹ V/m² where it is small.", "Where the asymmetry is near 1, Vzz's sign and axis say little."]}, "run_times": {"this_property": ["r²SCAN single point with electric field gradients, 2 runs (12 atoms, spin-polarised): 1.8 min (600 k-points) and 3.4 min (1,260 k-points) on 16 vCPUs (AMD EPYC).", "r²SCAN single point (12 atoms, 600 k-points, spin-polarised): 2.0 min on 16 vCPUs (AMD EPYC).", "Together these used 1.9 vCPU-hours."]}}